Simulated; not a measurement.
{"formula": "Ni4GaGe", "space_group": "Pmc2_1", "property": "electric field gradients and quadrupole couplings", "method": {"name": "r²SCAN", "program": "our DFT code", "known_error": "In our tests on 74 crystals, 83 quadrupole couplings of various elements lay typically 10% from the measured ones, and within 25% four times in five, though small ones can be far off."}, "notes": ["The gradients are for atoms at rest. Vzz is the tensor's principal value of largest size. A coupling is the size of eQVzz/h, for the isotope's tabulated quadrupole moment Q (Stone, IAEA, INDC(NDS)-0833, 2021). A site's number counts its element's sites in the structure's order.", "The gradient at Ni1, Ni2, Ni3 and Ni4 is less sure than the known error says. In our repeats of gradients over 0.3 × 10²¹ V/m² that passed our other checks, our DFT code's and VASP's sizes differed by over a quarter at 17 of 48 sites of Ni and 12 of 44 of Ir, against 4% of all others."], "caution": "Some of these results are doubtful; see the notes after them.", "structure": {"cell": {"a": 3.773, "b": 7.267, "c": 5.007}, "sites": [["Ni", "2a", 0, 0.0342, 0], ["Ni", "2a", 0, 0.3108, 0.3845], ["Ni", "2b", 0.5, 0.1814, 0.7155], ["Ni", "2b", 0.5, 0.4713, 0.1135], ["Ga", "2a", 0, 0.3609, 0.8559], ["Ge", "2b", 0.5, 0.1454, 0.245]], "relaxed_in": "r²SCAN", "starting_structure": "a calculated one, made by putting other elements into a structure from the Materials Project or the Crystallography Open Database and relaxing it with the learned potential PET-OMat"}, "values": {"sites": {"Ni1": {"Vzz_1e21_V_per_m2": -3.16, "asymmetry": 0.81, "isotope": "61Ni", "quadrupole_coupling_size_MHz": 12.4, "highest_NQR_line_MHz": 6.83}, "Ni2": {"Vzz_1e21_V_per_m2": -1.88, "asymmetry": 0.41, "isotope": "61Ni", "quadrupole_coupling_size_MHz": 7.36, "highest_NQR_line_MHz": 3.78}, "Ni3": {"Vzz_1e21_V_per_m2": 2.7, "asymmetry": 0.57, "isotope": "61Ni", "quadrupole_coupling_size_MHz": 10.6, "highest_NQR_line_MHz": 5.57}, "Ni4": {"Vzz_1e21_V_per_m2": -1.86, "asymmetry": 0.27, "isotope": "61Ni", "quadrupole_coupling_size_MHz": 7.27, "highest_NQR_line_MHz": 3.68}, "Ga": {"Vzz_1e21_V_per_m2": 5.0, "asymmetry": 0.02, "Vzz_axis": "at 35° to its shortest bond (to Ni)", "isotope": "69Ga", "quadrupole_coupling_size_MHz": 20.7, "highest_NQR_line_MHz": 10.3}, "Ge": {"Vzz_1e21_V_per_m2": 7.22, "asymmetry": 0.1, "isotope": "73Ge", "quadrupole_coupling_size_MHz": 34.2, "highest_NQR_line_MHz": 5.7}}}, "ground_state": {"method": "r²SCAN", "program": "our DFT code", "energy_above_hull_meV_per_atom": 0, "magnetic_order": "none"}, "notes_on_the_results": {"notes": ["Among the atoms of Ga, Vzz lies along 2 different directions.", "By Löwdin's projections, Ga's p orbital along the axis of Vzz holds 0.81 electrons, and the two across it 0.92 each on average. These counts move charge from anions to cations, so they compare only between sites with like neighbours, and to about 0.03 electron. In our tests an imbalance of under 0.2 electron followed the gradient poorly.", "At Ni1, Ni2, Ni3, Ni4 and Ge, a coarser mesh of k-points may change the gradient by up to a quarter, or by 0.04 × 10²¹ V/m² where it is small.", "Where the asymmetry is near 1, Vzz's sign and axis say little."]}, "run_times": {"this_property": ["Our DFT code, r²SCAN single point with electric field gradients (12 atoms, 1,296 k-points): 57 s on 16 vCPUs (AMD EPYC).", "Our DFT code, r²SCAN single point with electric field gradients (12 atoms, 630 k-points): 93 s on 4 vCPUs (AMD EPYC).", "Our DFT code, r²SCAN single point (12 atoms, 630 k-points): 1.8 min on 4 vCPUs (AMD EPYC).", "Together these used 28 vCPU-minutes."]}}